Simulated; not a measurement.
{"formula": "Rh2WO6", "space_group": "P4_2/mnm", "property": "orbital make-up of the electronic states", "method": {"name": "r²SCAN, with Löwdin's projections of the states", "program": "our DFT code", "known_error": "In our tests on 61 crystals, our DFT code and VASP agreed within 0.05 eV on a centre and 1 point on a share nine times in ten, but another choice of orbitals often changes a share by 10 to 60% of itself, and typically moves a centre by 0.1 eV, or by 0.3 for an early metal's d and 0.7 for a metal's p."}, "notes": ["Our DFT code projects the states on free atoms' orbitals, made orthogonal by Löwdin's method, and our own script averages over energy, so counts and shares are approximate.", "A shell's centre is the mean energy of the middle 80% of its filled states, over all its element's atoms, and its marks are the means around their 10% and 90% points. Its count includes its share of the bonds, so a formally empty shell has one too.", "What a shell has below the lowest energy that is counted, as in the 2s bands of N, O and F, is left out, so its count can be short.", "Energies are from the Fermi level, and states are counted down to −12 eV. A shell may have gaps between its marks, so its centre is a mean and needn't be a level. Weight in a distant band can pull a mark far out, and the centre too.", "Densities of states are of both spins, and are converged to about 5%, except beside narrow peaks and in dips. Those at the Fermi level are averaged over about 0.1 eV, so beside a steep edge they take in its tail.", "The rest of the states lies in shells that aren't named, such as most elements' outer s, or in no orbital, as between the atoms. Most metals' empty p shells aren't projected on, so their neighbours' counts and shares take in part of that weight.", "These states are calculated without spin–orbit coupling, which would split W 5d."], "caution": "The crystal's structure or ground state is in some doubt; see the notes after the results.", "structure": {"cell": {"a": 4.619, "c": 9.093}, "sites": [["Rh", "4e", 0, 0, 0.3318], ["W", "2a", 0, 0, 0], ["O", "4f", 0.2999, 0.2999, 0], ["O", "8j", 0.3041, 0.3041, 0.344]], "relaxed_in": "r²SCAN", "starting_structure": "a calculated one from the Materials Cloud three-dimensional crystals database, as copied in the data set Massive Atomic Diversity"}, "values": {"filled_shells": {"Rh 4d": {"electrons_per_atom": 7.2, "centre_eV": -2.95, "lower_mark_eV": -7.2, "upper_mark_eV": -0.7}, "W 5d": {"electrons_per_atom": 3.1, "centre_eV": -6.06, "lower_mark_eV": -8.1, "upper_mark_eV": -1.7}, "O 2p": {"electrons_per_atom": 4.8, "centre_eV": -5.03, "lower_mark_eV": -7.6, "upper_mark_eV": -1.9}}, "states_at_the_fermi_level_per_eV_per_atom": 0.028, "mean_states_per_eV_per_atom_in_ranges_from_the_fermi_level": {"−1.5 to 0 eV": 0.63, "−0.3 to 0 eV": 0.38, "0 to 0.3 eV": 0.021, "0 to 1.5 eV": 0.24}, "shares_at_the_fermi_level_percent": {"Rh 4d": 53, "O 2p": 39, "W 5d": 6, "the rest": 2}, "states_at_the_fermi_level_per_eV_per_atom_of_its_element": {"Rh 4d": 0.066, "W 5d": 0.016, "O 2p": 0.016}}, "ground_state": {"method": "r²SCAN", "program": "our DFT code", "energy_above_hull_meV_per_atom": 0, "magnetic_order": "none"}, "notes_on_the_results": {"notes": ["Within 1.5 eV of the Fermi level the density of states, per eV and atom and averaged over about 0.1 eV, is highest (1.23) at −1.40 eV. It stays above half of that from −1.83 to −0.98 eV, which reaches beyond those 1.5 eV. Within 1.5 eV of the Fermi level it is lowest (0.017) at +0.10 eV.", "The remaining notes are on the crystal's structure and ground state.", "The ground state's bands, in r²SCAN, touch or overlap only slightly, and that functional can close a real gap."]}, "run_times": {"this_property": ["Our DFT code, r²SCAN single point with density of states (18 atoms, 256 k-points, 1,568-point k-mesh for the density of states): 22 s on 16 vCPUs (AMD EPYC)."]}}